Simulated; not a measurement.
{"material": "amorphous LaPO₄ on Ge", "family": "amorphous insulators on silicon, germanium and other cubic channels", "design": {"channel": "Ge", "host": "La", "guest": "P", "share": 0.5, "nitrogen": 0}, "what": "one periodic stack of amorphous LaPO₄ and Ge(001), with two interfaces", "formula": "La21Ge88O100P21", "method": "A stack is periodic, with two abrupt interfaces on Ge(001), and has no native oxide, interlayer, hydrogen or fixed charge. The insulator has just enough extra anions to take the electrons of the faces' cut bonds. The insulator was melted and quenched between the faces by the learned potential PET-MAD, with every mass set to 25 u, under restraints that keep the channel whole, its back bonds free of anions, the anions apart and the film unpolarised. Then r²SCAN relaxed it for up to about eight steps at one k-point, with the channel's inner planes held, and lined up the two sides by the potentials at their atoms. The insulator's edges are medians over 6 cells of the glass alone, which PET-MAD quenched and r²SCAN relaxed. They are from PBE0 with 1/ε∞ of exact exchange, in one snapshot of PET-MAD's zero-point and 300 K vibrations. The channel's edges are HSE06's at r²SCAN's lattice, with the valence edge raised as spin–orbit coupling raises r²SCAN's. The code is our DFT code, but for the channel's lattice and spin–orbit shift and the glass's ε∞, which are VASP's.", "check_against_measurements": {"summary": "This method failed its check, against internal photoemission from one group on 12 channels and photoemission from seven groups on silicon. Between channels, a change in the insulator's conduction edge over the channel's valence edge was 0.68 eV off (root mean square), where 0.5 was allowed and predicting no change gives 0.70. A change of insulator was 0.69 eV off for electrons, against 0.64, and 0.87 for holes, against 0.92. Without silica, both were about twice as far off as predicting no change. Against internal photoemission, the conduction edges of insulators other than silica lay 0.5 eV too low on silicon, on average, and 0.5 eV too high on germanium. Barriers for holes were 0.7 eV too high on average, and Al₂O₃'s and HfO₂'s on silicon 0.9 to 2.3 eV too high. Nine of the alloy channels weren't compared, SiGe among them. The channel's gap, which the barrier for electrons subtracts, is unchecked, as are the density, the permittivity and the bonds.", "properties": {}}, "caveats": ["The potential feels no long-range field, and it sets where the ions near the interface end up, and so the interface's dipole. Melting eight pairs again in r²SCAN moved their mean barriers by up to 0.7 eV, and the standard errors leave that out.", "A stack has a gap if r²SCAN gives it over 0.3 eV at its one k-point. The others are averaged in, and the mean is unsound if they are the majority.", "By our own rule, a cell is partly crystallised if its cations' strongest Bragg peak is over half a perfect crystal's. Glassy ones have 0.15 to 0.4 of it, and some lie between.", "The hybrid's gaps of these glasses can miss those of real films by about 2 eV either way. Silica's is 9.9 eV against a measured 8.9 (Afanas'ev and Stesmans, 2000)."], "against_photoemission": "This very pair wasn't compared. In the check's Hf₂La₂O₇ on Ge, the insulator's conduction edge over the channel's valence edge is 0.71 eV above one group's measured value, and the barrier for holes is 0.65 eV below what follows from that group's gap of the insulator. This design may miss by another amount.", "this_stack": {"electron_barrier_ev": 3.841, "hole_barrier_ev": 3.038, "r2scan_gap_at_one_k_point_ev": 0.866}, "mean_of_all_stacks": {"electron_barrier_ev": 3.884, "hole_barrier_ev": 2.993, "percent_with_a_gap": 90.0}, "partly_crystallised": false, "strongest_bragg_peak_of_the_cations": 0.282, "mean_atom_of_the_channel_faces": {"bonds_to_insulator_anions": 2.062, "bonds_to_insulator_cations": 0.0, "bonds_along_the_face": 0.0, "share_with_under_four_bonds": 0.0}, "largest_force_left_ev_angstrom": 0.123, "quench_ps": 13.8, "structure_from_learned_potential": {"lattice_angstrom": [[11.361, 0.0, 0.0], [0.0, 11.361, 0.0], [0.0, 0.0, 32.515]], "sites_fractional": [["Ge", 0.0397, 0.0033, 0.4362], ["Ge", 0.2352, 0.2416, 0.4369], ["Ge", 0.0159, 0.5116, 0.4364], ["Ge", 0.2266, 0.7127, 0.4349], ["Ge", 0.5248, 0.0315, 0.4426], ["Ge", 0.748, 0.2227, 0.4334], ["Ge", 0.5322, 0.5097, 0.447], ["Ge", 0.7213, 0.7448, 0.4404], ["Ge", 0.1209, 0.3718, 0.3919], ["Ge", 0.3821, 0.1326, 0.3956], ["Ge", 0.1318, 0.8612, 0.3901], ["Ge", 0.3817, 0.6078, 0.3982], ["Ge", 0.6344, 0.3778, 0.3963], ["Ge", 0.884, 0.1062, 0.3933], ["Ge", 0.6148, 0.8793, 0.3956], ["Ge", 0.8694, 0.6313, 0.3976], ["Ge", 0.9962, 0.2459, 0.3497], ["Ge", 0.2565, 0.0011, 0.3509], ["Ge", 0.9948, 0.7476, 0.3497], ["Ge", 0.2525, 0.4963, 0.3506], ["Ge", 0.5048, 0.2554, 0.3512], ["Ge", 0.7476, 0.9927, 0.3502], ["Ge", 0.4936, 0.7469, 0.3523], ["Ge", 0.7538, 0.5028, 0.3512], ["Ge", 0.125, 0.125, 0.3057], ["Ge", 0.375, 0.375, 0.3057], ["Ge", 0.125, 0.625, 0.3057], ["Ge", 0.375, 0.875, 0.3057], ["Ge", 0.625, 0.125, 0.3057], ["Ge", 0.875, 0.375, 0.3057], ["Ge", 0.625, 0.625, 0.3057], ["Ge", 0.875, 0.875, 0.3057], ["Ge", 0.0, 0.0, 0.2621], ["Ge", 0.25, 0.25, 0.2621], ["Ge", 0.0, 0.5, 0.2621], ["Ge", 0.25, 0.75, 0.2621], ["Ge", 0.5, 0.0, 0.2621], ["Ge", 0.75, 0.25, 0.2621], ["Ge", 0.5, 0.5, 0.2621], ["Ge", 0.75, 0.75, 0.2621], ["Ge", 0.125, 0.375, 0.2184], ["Ge", 0.375, 0.125, 0.2184], ["Ge", 0.125, 0.875, 0.2184], ["Ge", 0.375, 0.625, 0.2184], ["Ge", 0.625, 0.375, 0.2184], ["Ge", 0.875, 0.125, 0.2184], ["Ge", 0.625, 0.875, 0.2184], ["Ge", 0.875, 0.625, 0.2184], ["Ge", 0.0, 0.25, 0.1747], ["Ge", 0.25, 0.0, 0.1747], ["Ge", 0.0, 0.75, 0.1747], ["Ge", 0.25, 0.5, 0.1747], ["Ge", 0.5, 0.25, 0.1747], ["Ge", 0.75, 0.0, 0.1747], ["Ge", 0.5, 0.75, 0.1747], ["Ge", 0.75, 0.5, 0.1747], ["Ge", 0.125, 0.125, 0.131], ["Ge", 0.375, 0.375, 0.131], ["Ge", 0.125, 0.625, 0.131], ["Ge", 0.375, 0.875, 0.131], ["Ge", 0.625, 0.125, 0.131], ["Ge", 0.875, 0.375, 0.131], ["Ge", 0.625, 0.625, 0.131], ["Ge", 0.875, 0.875, 0.131], ["Ge", 0.996, 0.0034, 0.084], ["Ge", 0.2488, 0.2531, 0.0878], ["Ge", 0.9969, 0.5061, 0.0878], ["Ge", 0.2478, 0.7532, 0.0858], ["Ge", 0.5026, 0.003, 0.0869], ["Ge", 0.7519, 0.2525, 0.0878], ["Ge", 0.5046, 0.4997, 0.0866], ["Ge", 0.7566, 0.7503, 0.085], ["Ge", 0.1242, 0.381, 0.0473], ["Ge", 0.382, 0.1413, 0.0445], ["Ge", 0.1236, 0.8815, 0.0391], ["Ge", 0.3911, 0.6362, 0.0453], ["Ge", 0.6429, 0.3871, 0.0431], ["Ge", 0.8784, 0.1416, 0.0416], ["Ge", 0.6391, 0.8862, 0.0441], ["Ge", 0.8888, 0.6335, 0.0387], ["Ge", 0.9986, 0.2776, 0.9991], ["Ge", 0.2844, 0.9913, 0.0033], ["Ge", 0.0383, 0.73, 0.9917], ["Ge", 0.2473, 0.517, 0.0089], ["Ge", 0.5251, 0.2546, 0.0022], ["Ge", 0.7257, 0.045, 0.0006], ["Ge", 0.4992, 0.7814, 0.0026], ["Ge", 0.7913, 0.4829, 0.9964], ["O", 0.4754, 0.6327, 0.8458], ["La", 0.2652, 0.9664, 0.5045], ["O", 0.7788, 0.7917, 0.8258], ["O", 0.9776, 0.422, 0.4809], ["P", 0.0644, 0.4043, 0.8451], ["O", 0.3215, 0.4834, 0.7141], ["P", 0.687, 0.6708, 0.9447], ["P", 0.2554, 0.5908, 0.7308], ["La", 0.2305, 0.4243, 0.5426], ["O", 0.9803, 0.6672, 0.6982], ["O", 0.127, 0.281, 0.7334], ["O", 0.8684, 0.6188, 0.8591], ["O", 0.7459, 0.7887, 0.5733], ["O", 0.3969, 0.2812, 0.5629], ["La", 0.5538, 0.833, 0.8362], ["O", 0.5474, 0.8316, 0.6248], ["La", 0.7682, 0.1134, 0.7], ["O", 0.6024, 0.4531, 0.8631], ["O", 0.7983, 0.2239, 0.9208], ["La", 0.8331, 0.751, 0.6379], ["O", 0.338, 0.6763, 0.7516], ["O", 0.3005, 0.9165, 0.6634], ["O", 0.486, 0.3514, 0.957], ["O", 0.629, 0.6243, 0.6273], ["P", 0.3857, 0.7092, 0.5626], ["O", 0.7179, 0.7607, 0.6993], ["P", 0.4818, 0.5026, 0.8547], ["P", 0.3792, 0.3874, 0.9306], ["P", 0.8385, 0.0547, 0.6056], ["O", 0.0058, 0.3473, 0.8837], ["O", 0.7845, 0.9279, 0.7408], ["P", 0.0874, 0.7493, 0.6944], ["La", 0.6842, 0.5945, 0.5436], ["O", 0.6396, 0.0202, 0.8165], ["P", 0.404, 0.8997, 0.9295], ["La", 0.5863, 0.9156, 0.5594], ["O", 0.4078, 0.4292, 0.8258], ["O", 0.9553, 0.0661, 0.9036], ["O", 0.6151, 0.1423, 0.981], ["O", 0.2839, 0.7966, 0.4742], ["O", 0.7517, 0.0367, 0.8796], ["O", 0.3348, 0.8339, 0.5639], ["O", 0.826, 0.1775, 0.6256], ["La", 0.6186, 0.5832, 0.7292], ["O", 0.3194, 0.1322, 0.8186], ["O", 0.9377, 0.691, 0.787], ["P", 0.8303, 0.0979, 0.9148], ["O", 0.6667, 0.7139, 0.9009], ["O", 0.1255, 0.6068, 0.4576], ["O", 0.4139, 0.4932, 0.9008], ["O", 0.5944, 0.9501, 0.7059], ["O", 0.355, 0.1648, 0.6297], ["La", 0.174, 0.0003, 0.6291], ["La", 0.3879, 0.8676, 0.7185], ["O", 0.7535, 0.5813, 0.7926], ["O", 0.0237, 0.864, 0.8482], ["O", 0.1816, 0.9781, 0.8858], ["O", 0.3939, 0.9248, 0.7971], ["O", 0.93, 0.2939, 0.6992], ["La", 0.1456, 0.1784, 0.8978], ["O", 0.7546, 0.8281, 0.484], ["O", 0.9945, 0.7376, 0.5817], ["O", 0.509, 0.4459, 0.4953], ["La", 0.9656, 0.911, 0.777], ["O", 0.1115, 0.8258, 0.7318], ["O", 0.962, 0.4231, 0.8144], ["O", 0.1503, 0.5454, 0.7552], ["O", 0.7626, 0.042, 0.5662], ["O", 0.891, 0.6393, 0.5248], ["O", 0.1523, 0.6185, 0.9824], ["P", 0.5621, 0.2806, 0.7218], ["O", 0.0399, 0.9426, 0.4863], ["O", 0.7946, 0.97, 0.6405], ["O", 0.0896, 0.2132, 0.963], ["O", 0.0287, 0.7536, 0.9375], ["O", 0.7409, 0.5387, 0.9448], ["O", 0.4118, 0.6629, 0.6091], ["La", 0.7761, 0.3934, 0.6345], ["O", 0.3309, 0.7873, 0.9328], ["O", 0.8432, 0.244, 0.4779], ["O", 0.153, 0.3115, 0.8296], ["O", 0.5098, 0.7189, 0.5432], ["La", 0.7959, 0.3954, 0.8725], ["O", 0.732, 0.2229, 0.8365], ["O", 0.3123, 0.6154, 0.5434], ["P", 0.743, 0.091, 0.8314], ["O", 0.6311, 0.1441, 0.4602], ["O", 0.5764, 0.6582, 0.9716], ["O", 0.2678, 0.2958, 0.4846], ["La", 0.8675, 0.8216, 0.8985], ["O", 0.2864, 0.4548, 0.957], ["P", 0.673, 0.8607, 0.7272], ["P", 0.3023, 0.0222, 0.7931], ["La", 0.9419, 0.5017, 0.7438], ["La", 0.2687, 0.325, 0.6653], ["O", 0.4438, 0.9339, 0.8871], ["La", 0.5917, 0.2866, 0.5318], ["P", 0.8338, 0.6681, 0.8166], ["O", 0.2859, 0.0852, 0.5649], ["O", 0.331, 0.0057, 0.9494], ["P", 0.8704, 0.3613, 0.5035], ["O", 0.1016, 0.1737, 0.6682], ["O", 0.0628, 0.5338, 0.5591], ["O", 0.2278, 0.7812, 0.8528], ["O", 0.6539, 0.4094, 0.579], ["O", 0.5644, 0.3957, 0.7466], ["O", 0.3712, 0.871, 0.0198], ["O", 0.6294, 0.1838, 0.7446], ["La", 0.8994, 0.8671, 0.532], ["O", 0.868, 0.565, 0.5969], ["O", 0.1603, 0.1023, 0.4491], ["P", 0.3864, 0.1605, 0.5841], ["O", 0.4709, 0.9913, 0.4914], ["O", 0.7565, 0.4322, 0.4981], ["O", 0.4306, 0.2507, 0.7163], ["O", 0.219, 0.3917, 0.6089], ["O", 0.5093, 0.1061, 0.5768], ["O", 0.6292, 0.2924, 0.6797], ["O", 0.9634, 0.0148, 0.5934], ["O", 0.9006, 0.3293, 0.5465], ["P", 0.036, 0.2098, 0.7082], ["P", 0.9613, 0.6144, 0.5647], ["O", 0.7824, 0.5096, 0.6971], ["O", 0.5159, 0.8789, 0.9565], ["O", 0.6282, 0.6309, 0.4625], ["O", 0.7966, 0.0108, 0.9511], ["O", 0.8601, 0.0587, 0.8118], ["O", 0.065, 0.8226, 0.6561], ["O", 0.6006, 0.7961, 0.7608], ["O", 0.7815, 0.7502, 0.9635], ["O", 0.201, 0.6634, 0.6907], ["La", 0.3084, 0.3125, 0.7786], ["P", 0.5232, 0.7048, 0.6363], ["O", 0.2809, 0.048, 0.7482], ["P", 0.1559, 0.8921, 0.8522], ["O", 0.1279, 0.517, 0.8574], ["O", 0.9813, 0.099, 0.728], ["O", 0.9016, 0.3872, 0.9764], ["La", 0.2053, 0.6446, 0.9065], ["O", 0.1774, 0.9615, 0.8089], ["O", 0.3258, 0.2877, 0.9078], ["O", 0.4834, 0.69, 0.6809]]}, "structure_after_r2scan": {"lattice_angstrom": [[11.361, 0.0, 0.0], [0.0, 11.361, 0.0], [0.0, 0.0, 32.515]], "sites_fractional": [["Ge", 0.034, 0.0041, 0.4343], ["Ge", 0.2299, 0.2425, 0.4362], ["Ge", 0.0166, 0.52, 0.4319], ["Ge", 0.2296, 0.7169, 0.4317], ["Ge", 0.5218, 0.037, 0.4414], ["Ge", 0.7473, 0.2236, 0.4321], ["Ge", 0.5352, 0.5116, 0.4434], ["Ge", 0.7191, 0.7492, 0.4364], ["Ge", 0.1182, 0.372, 0.3907], ["Ge", 0.3798, 0.138, 0.3952], ["Ge", 0.1319, 0.8653, 0.3887], ["Ge", 0.3818, 0.6085, 0.3966], ["Ge", 0.6372, 0.3786, 0.395], ["Ge", 0.8789, 0.1055, 0.392], ["Ge", 0.6096, 0.8817, 0.3936], ["Ge", 0.8693, 0.6375, 0.3958], ["Ge", 0.9944, 0.2449, 0.3488], ["Ge", 0.2578, 0.0035, 0.3501], ["Ge", 0.9966, 0.7499, 0.3482], ["Ge", 0.2518, 0.4953, 0.3496], ["Ge", 0.5056, 0.2561, 0.3502], ["Ge", 0.7457, 0.9917, 0.3487], ["Ge", 0.4923, 0.7463, 0.3504], ["Ge", 0.7555, 0.5047, 0.35], ["Ge", 0.125, 0.125, 0.3057], ["Ge", 0.375, 0.375, 0.3057], ["Ge", 0.125, 0.625, 0.3057], ["Ge", 0.375, 0.875, 0.3057], ["Ge", 0.625, 0.125, 0.3057], ["Ge", 0.875, 0.375, 0.3057], ["Ge", 0.625, 0.625, 0.3057], ["Ge", 0.875, 0.875, 0.3057], ["Ge", 0.0, 0.0, 0.2621], ["Ge", 0.25, 0.25, 0.2621], ["Ge", 0.0, 0.5, 0.2621], ["Ge", 0.25, 0.75, 0.2621], ["Ge", 0.5, 0.0, 0.2621], ["Ge", 0.75, 0.25, 0.2621], ["Ge", 0.5, 0.5, 0.2621], ["Ge", 0.75, 0.75, 0.2621], ["Ge", 0.125, 0.375, 0.2184], ["Ge", 0.375, 0.125, 0.2184], ["Ge", 0.125, 0.875, 0.2184], ["Ge", 0.375, 0.625, 0.2184], ["Ge", 0.625, 0.375, 0.2184], ["Ge", 0.875, 0.125, 0.2184], ["Ge", 0.625, 0.875, 0.2184], ["Ge", 0.875, 0.625, 0.2184], ["Ge", 0.0, 0.25, 0.1747], ["Ge", 0.25, 0.0, 0.1747], ["Ge", 0.0, 0.75, 0.1747], ["Ge", 0.25, 0.5, 0.1747], ["Ge", 0.5, 0.25, 0.1747], ["Ge", 0.75, 0.0, 0.1747], ["Ge", 0.5, 0.75, 0.1747], ["Ge", 0.75, 0.5, 0.1747], ["Ge", 0.125, 0.125, 0.131], ["Ge", 0.375, 0.375, 0.131], ["Ge", 0.125, 0.625, 0.131], ["Ge", 0.375, 0.875, 0.131], ["Ge", 0.625, 0.125, 0.131], ["Ge", 0.875, 0.375, 0.131], ["Ge", 0.625, 0.625, 0.131], ["Ge", 0.875, 0.875, 0.131], ["Ge", 0.9941, 0.001, 0.0848], ["Ge", 0.2468, 0.2534, 0.0889], ["Ge", 0.9947, 0.5057, 0.0884], ["Ge", 0.2448, 0.7532, 0.0859], ["Ge", 0.4993, 0.0031, 0.0868], ["Ge", 0.7493, 0.2526, 0.0884], ["Ge", 0.5018, 0.4996, 0.0871], ["Ge", 0.7549, 0.7504, 0.0857], ["Ge", 0.1147, 0.3725, 0.0483], ["Ge", 0.371, 0.1373, 0.0442], ["Ge", 0.1127, 0.8732, 0.0386], ["Ge", 0.3791, 0.6273, 0.0453], ["Ge", 0.633, 0.3804, 0.0432], ["Ge", 0.871, 0.1351, 0.0427], ["Ge", 0.6308, 0.8784, 0.0441], ["Ge", 0.8784, 0.6269, 0.0394], ["Ge", 0.9891, 0.2686, 0.0], ["Ge", 0.275, 0.9811, 0.0059], ["Ge", 0.0239, 0.7198, 0.9922], ["Ge", 0.2329, 0.5093, 0.0106], ["Ge", 0.5148, 0.2459, 0.0032], ["Ge", 0.7159, 0.0378, 0.003], ["Ge", 0.4875, 0.7719, 0.005], ["Ge", 0.7824, 0.4736, 0.9985], ["O", 0.4373, 0.6135, 0.8462], ["La", 0.2495, 0.9627, 0.5022], ["O", 0.7435, 0.783, 0.8281], ["O", 0.9771, 0.4393, 0.4775], ["P", 0.0337, 0.3894, 0.8447], ["O", 0.2914, 0.502, 0.6985], ["P", 0.6667, 0.6541, 0.9477], ["P", 0.2229, 0.5971, 0.7208], ["La", 0.1737, 0.4098, 0.542], ["O", 0.9437, 0.6692, 0.6948], ["O", 0.0959, 0.2732, 0.7351], ["O", 0.8365, 0.6077, 0.8583], ["O", 0.7172, 0.7965, 0.5685], ["O", 0.3606, 0.2825, 0.5635], ["La", 0.5219, 0.8146, 0.8356], ["O", 0.5234, 0.8299, 0.622], ["La", 0.7299, 0.1155, 0.6993], ["O", 0.5732, 0.4415, 0.8634], ["O", 0.7763, 0.2153, 0.9238], ["La", 0.7962, 0.762, 0.635], ["O", 0.3016, 0.6775, 0.7457], ["O", 0.2546, 0.9295, 0.6657], ["O", 0.4704, 0.3379, 0.9579], ["O", 0.6032, 0.6229, 0.6272], ["P", 0.3644, 0.696, 0.5582], ["O", 0.6882, 0.7635, 0.6989], ["P", 0.4499, 0.4835, 0.855], ["P", 0.3585, 0.37, 0.9333], ["P", 0.8005, 0.0669, 0.6036], ["O", 0.9756, 0.3337, 0.8834], ["O", 0.7483, 0.9312, 0.7419], ["P", 0.0458, 0.7576, 0.6924], ["La", 0.6676, 0.5871, 0.5393], ["O", 0.6027, 0.0081, 0.822], ["P", 0.3781, 0.876, 0.9317], ["La", 0.5537, 0.9122, 0.5565], ["O", 0.3774, 0.4049, 0.8275], ["O", 0.9306, 0.06, 0.9022], ["O", 0.6018, 0.1301, 0.9834], ["O", 0.2896, 0.797, 0.4713], ["O", 0.7218, 0.0273, 0.884], ["O", 0.3169, 0.8232, 0.5585], ["O", 0.7876, 0.1885, 0.6244], ["La", 0.5824, 0.5858, 0.7275], ["O", 0.2855, 0.1109, 0.83], ["O", 0.9015, 0.687, 0.787], ["P", 0.8083, 0.0899, 0.9164], ["O", 0.6427, 0.6944, 0.9041], ["O", 0.1246, 0.6148, 0.4532], ["O", 0.3859, 0.4741, 0.902], ["O", 0.5613, 0.9508, 0.7049], ["O", 0.3157, 0.1618, 0.6285], ["La", 0.1307, 0.0082, 0.6271], ["La", 0.3521, 0.8719, 0.7165], ["O", 0.7156, 0.5782, 0.7925], ["O", 0.9889, 0.8516, 0.8495], ["O", 0.1485, 0.9584, 0.8892], ["O", 0.3609, 0.911, 0.7993], ["O", 0.8969, 0.2956, 0.7016], ["La", 0.1222, 0.1638, 0.8963], ["O", 0.7449, 0.8424, 0.4778], ["O", 0.9607, 0.7558, 0.581], ["O", 0.52, 0.4487, 0.492], ["La", 0.9285, 0.907, 0.7783], ["O", 0.068, 0.8266, 0.7317], ["O", 0.9331, 0.4113, 0.8138], ["O", 0.1192, 0.542, 0.7437], ["O", 0.7239, 0.0556, 0.5643], ["O", 0.8707, 0.6531, 0.5221], ["O", 0.136, 0.6073, 0.9838], ["P", 0.5232, 0.2838, 0.7207], ["O", 0.0284, 0.9429, 0.4843], ["O", 0.7585, 0.9798, 0.638], ["O", 0.0739, 0.203, 0.9628], ["O", 0.0047, 0.7379, 0.9386], ["O", 0.7255, 0.5244, 0.9477], ["O", 0.3887, 0.6591, 0.6062], ["La", 0.7393, 0.4027, 0.6359], ["O", 0.303, 0.7662, 0.9375], ["O", 0.8629, 0.2477, 0.47], ["O", 0.1209, 0.294, 0.8295], ["O", 0.4898, 0.7053, 0.5397], ["La", 0.7665, 0.3826, 0.8722], ["O", 0.6938, 0.2108, 0.8404], ["O", 0.2912, 0.5989, 0.5413], ["P", 0.7071, 0.0789, 0.8357], ["O", 0.6303, 0.1483, 0.4601], ["O", 0.5592, 0.6391, 0.9759], ["O", 0.263, 0.297, 0.4836], ["La", 0.8386, 0.8081, 0.9003], ["O", 0.2691, 0.4377, 0.9608], ["P", 0.64, 0.8618, 0.7267], ["P", 0.2711, 0.0094, 0.8], ["La", 0.9115, 0.5034, 0.7425], ["La", 0.2281, 0.3245, 0.6639], ["O", 0.4128, 0.9048, 0.8884], ["La", 0.5575, 0.2812, 0.532], ["P", 0.7985, 0.6605, 0.8168], ["O", 0.2493, 0.0847, 0.5627], ["O", 0.3115, 0.9856, 0.9515], ["P", 0.8876, 0.3546, 0.5006], ["O", 0.0609, 0.1702, 0.6697], ["O", 0.042, 0.5579, 0.5602], ["O", 0.1906, 0.7631, 0.8551], ["O", 0.6293, 0.405, 0.5772], ["O", 0.5235, 0.3988, 0.7453], ["O", 0.3684, 0.8694, 0.0245], ["O", 0.5898, 0.1869, 0.7439], ["La", 0.8729, 0.8826, 0.5295], ["O", 0.8392, 0.5754, 0.5935], ["O", 0.1534, 0.1035, 0.4475], ["P", 0.3487, 0.1597, 0.5831], ["O", 0.4603, 0.9998, 0.4892], ["O", 0.7677, 0.4115, 0.5062], ["O", 0.3919, 0.2517, 0.7152], ["O", 0.1594, 0.3699, 0.6072], ["O", 0.4703, 0.1032, 0.575], ["O", 0.5908, 0.2956, 0.6789], ["O", 0.9258, 0.0295, 0.5911], ["O", 0.9548, 0.3126, 0.5372], ["P", 0.9998, 0.2074, 0.7103], ["P", 0.935, 0.6312, 0.5634], ["O", 0.7471, 0.508, 0.6977], ["O", 0.4938, 0.8571, 0.957], ["O", 0.635, 0.6294, 0.4587], ["O", 0.7848, 0.0018, 0.9537], ["O", 0.8232, 0.0484, 0.8154], ["O", 0.0175, 0.8388, 0.6564], ["O", 0.5669, 0.7958, 0.7599], ["O", 0.7585, 0.7376, 0.9661], ["O", 0.164, 0.6822, 0.6847], ["La", 0.2773, 0.2787, 0.7807], ["P", 0.496, 0.704, 0.6341], ["O", 0.2542, 0.0582, 0.757], ["P", 0.1208, 0.8754, 0.8549], ["O", 0.1013, 0.4998, 0.8571], ["O", 0.9411, 0.099, 0.7304], ["O", 0.8936, 0.3808, 0.9788], ["La", 0.1838, 0.623, 0.9063], ["O", 0.1457, 0.9457, 0.8118], ["O", 0.3033, 0.268, 0.9125], ["O", 0.4535, 0.6967, 0.6785]]}, "definitions": "The barrier for holes is the channel's valence edge less the insulator's, and that for electrons is the insulator's conduction edge less the channel's. By our own rule, the glass's valence edge passes over one filled level for every 20 anions, which in oxides usually puts it 0.2 to 0.7 eV under the highest, and with nitrogen can put it further. Its conduction edge passes over up to as many empty levels that are spread over fewer than ten atoms.", "run_times": ["r²SCAN and HSE06 on the channel's crystal in our DFT code (8 atoms): 44 s on 16 vCPUs (Intel Xeon).", "melt, quench and vibrations of the glass with PET-MAD, 6 runs (102 atoms): 2,076 to 2,611 s each on 4 vCPUs (AMD EPYC).", "r²SCAN relaxation of the glass in our DFT code, 6 runs (102 atoms): 250 to 768 s each on 16 vCPUs (AMD EPYC, Intel Xeon).", "levels of the glass in our DFT code, once with HSE06 and twice with dielectric-dependent PBE0, 6 runs (102 atoms): 249 to 305 s each on 16 vCPUs (AMD EPYC).", "melt and quench of the insulator on the channel with PET-MAD, 10 runs (230 atoms): 786 to 1,246 s each on 16 vCPUs (AMD EPYC, Intel Xeon).", "r²SCAN relaxation of the stack in our DFT code, 10 runs (230 atoms): 304 to 560 s each on 16 vCPUs (AMD EPYC, Intel Xeon)."]}